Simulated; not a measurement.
{"material": "amorphous In₈₇Ge₁₃ oxide", "family": "amorphous oxide semiconductors", "design": {"base": "In", "second": "Ge", "second_percent": 13, "third": null, "third_percent": 0, "fourth": null, "fourth_percent": 0}, "nominal_atomic_percent": {"Ge": 5.07, "In": 33.92, "O": 61.01}, "method": "One cell of this glass, which learned potentials quenched from the melt and DFT then relaxed. One cell's values scatter about the glass's. Springs kept the hot anions from pairing. So fast a quench leaves more disorder than a real glass has, and the composition may really crystallise or unmix. VASP then calculated the cells in r²SCAN+rVV10 at one k-point, without spin. A cell counts as relaxed if no force is over 0.15 eV/Å. A learned potential proposes how the ions follow a strain or a field, and directions in which it slides are pinned. That can leave one cell's modulus a fifth too high. The moduli are Voigt's averages, an upper bound. Neighbours are counted within 1.32 times the cation's usual distance to its three nearest anions, and their means are over the cations. The mean bond length averages each kind of bond's median. The formation energy is from the elements' crystals and molecules, whose runs had their own cutoff and k-meshes, with no correction. The electrons' responses are plain r²SCAN's. ε∞ is from our DFT code, by perturbation theory on a 3×3×3 mesh, with the cells as VASP had relaxed them. The ions' part of κ is VASP's, with Born charges from a finite field at one k-point. The spectrum is VASP's, of independent electrons on a 3×3×3 mesh, with the empty bands raised by HSE06's shift. Tauc's line is fitted where α is 30,000 to 200,000 per cm, and no gap is given where it ends well below the cells' lowest transitions. The index is at 633 nm, from our DFT code's ε∞, with that spectrum's dispersion.", "check_against_measurements": {"summary": "Against measurements on dense films and bulk glasses of oxides and oxynitrides, this method's mean error, and its root-mean-square error in a change, were: density 1% low and 5% (45 cases); Young's modulus 18% low and 21% (29 cases); index 1% high and 3% (34 cases); dielectric constant κ 3% low and 37% (76 cases); Tauc gap 13% low and 23% (31 cases, and 1 with no value). Over amorphous materials of all sorts, they were 1% high and 2% for 50 bond lengths, and 1% high and 13% for 53 coordination numbers. No formation energy or thermal conductivity was compared. Those cases had ε∞ from VASP's finite field at one k-point, so the index and κ with our DFT code's ε∞ haven't been compared with measurements.", "properties": {"density": {"bar": "met", "least_change_taken_as_resolved": "12%"}, "Young's modulus": {"bar": "missed, with an error in a change of 21% (23% among films), against a bar of 11% and 64% for predicting no change", "least_change_taken_as_resolved": "26%"}, "refractive index": {"bar": "missed, with an error in a change of 4.1% among films, against a bar of 3.5% and 19% for predicting no change", "least_change_taken_as_resolved": "7%"}, "dielectric constant κ": {"bar": "missed, with an error in a change of 37% (45% among films), against a bar of 15% and 90% for predicting no change", "least_change_taken_as_resolved": "57%"}, "mean bond length": {"bar": "missed, with an error in a change of 2.7% among films, against a bar of 2% and 22% for predicting no change", "least_change_taken_as_resolved": "4%"}, "mean coordination number": {"bar": "missed, with an error in a change of 13% (15% among films), against a bar of 10% and 69% for predicting no change", "least_change_taken_as_resolved": "17%"}}}, "atoms_in_the_cell": {"Ge": 5, "In": 34, "O": 61}, "density_g_per_cm3": 6.533, "youngs_modulus_gpa": 109.208, "mean_coordination": 5.385, "mean_bond_length_angstrom": 2.114, "formation_energy_ev_per_atom": -1.791, "static_dielectric_constant": 14.502, "refractive_index": 2.134, "bulk_modulus_gpa": 105.434, "shear_modulus_gpa": 41.137, "electronic_dielectric_constant": 4.294, "hse06_gap_between_levels_at_gamma_ev": 2.21, "failures": [], "structure_from_the_learned_potential": {"cubic_cell_side_angstrom": 11.023, "positions_angstrom": {"Ge": [[4.061, 4.237, 4.196], [0.962, 2.741, 1.014], [8.54, 8.198, 5.605], [0.988, 9.149, 9.34], [5.433, 8.152, 9.501]], "In": [[7.505, 10.768, 2.908], [10.474, 2.858, 8.842], [1.598, 4.933, 7.547], [4.329, 9.208, 1.501], [9.622, 4.878, 6.085], [8.289, 5.613, 2.948], [6.555, 10.52, 7.121], [3.895, 10.836, 4.898], [7.23, 2.572, 1.042], [9.703, 0.346, 5.841], [0.222, 7.936, 1.949], [9.028, 8.121, 8.724], [1.355, 2.218, 5.459], [4.277, 2.207, 6.989], [10.986, 5.659, 10.593], [2.906, 7.664, 3.812], [6.766, 2.539, 4.467], [1.75, 0.747, 8.328], [7.565, 2.539, 7.709], [0.512, 8.047, 5.98], [5.077, 0.554, 9.968], [5.264, 5.577, 6.881], [3.299, 3.616, 9.8], [5.306, 5.414, 1.389], [9.697, 2.424, 3.228], [7.604, 5.087, 9.723], [2.777, 6.668, 0.1], [9.998, 10.867, 0.34], [1.163, 10.845, 2.805], [4.176, 1.74, 1.814], [3.451, 8.351, 6.96], [0.848, 5.145, 3.557], [7.873, 8.017, 0.788], [6.027, 7.826, 4.122]], "O": [[9.712, 6.965, 6.399], [7.765, 6.769, 4.794], [11.006, 1.44, 7.139], [10.912, 8.678, 8.062], [8.344, 3.219, 5.912], [7.729, 8.591, 7.18], [3.783, 4.206, 7.665], [5.451, 2.308, 0.059], [0.763, 4.214, 5.656], [8.741, 1.16, 1.443], [8.43, 1.048, 4.265], [6.126, 1.358, 2.683], [2.092, 9.032, 2.236], [4.088, 8.299, 10.598], [6.623, 9.478, 1.553], [6.828, 4.666, 7.895], [1.052, 5.995, 1.383], [10.368, 9.827, 2.14], [10.466, 4.75, 8.005], [9.23, 6.392, 9.883], [9.95, 9.332, 5.364], [1.501, 2.939, 8.646], [6.804, 7.244, 10.125], [2.28, 9.138, 5.295], [2.441, 9.633, 8.476], [4.811, 9.801, 6.446], [3.911, 7.035, 1.92], [3.534, 1.58, 9.041], [2.654, 2.938, 0.711], [9.383, 6.919, 1.691], [3.292, 2.973, 5.082], [9.853, 4.731, 3.976], [0.583, 1.045, 1.146], [5.95, 9.805, 9.169], [0.975, 7.992, 10.655], [6.618, 6.742, 2.351], [5.597, 4.374, 5.084], [8.306, 0.521, 7.326], [2.941, 0.812, 3.318], [0.729, 7.209, 3.949], [4.006, 11.021, 0.635], [0.09, 1.046, 4.287], [5.533, 1.237, 5.537], [5.917, 1.417, 8.169], [1.962, 6.858, 6.9], [10.832, 3.525, 10.966], [4.549, 9.212, 3.585], [2.878, 5.482, 3.946], [4.819, 7.246, 8.151], [7.197, 4.659, 0.65], [8.5, 2.979, 9.517], [4.681, 3.773, 2.604], [4.592, 7.024, 5.427], [7.868, 3.499, 2.902], [0.429, 10.799, 9.77], [4.312, 5.246, 10.647], [8.976, 9.271, 10.49], [1.819, 5.435, 9.66], [7.403, 9.368, 4.622], [0.574, 3.239, 2.661], [2.673, 0.881, 6.426]]}}, "structure_relaxed_by_dft": {"cubic_cell_side_angstrom": 11.005, "positions_angstrom": {"Ge": [[4.058, 4.238, 4.186], [0.97, 2.726, 1.014], [8.516, 8.174, 5.596], [0.992, 9.134, 9.325], [5.418, 8.138, 9.482]], "In": [[7.501, 10.745, 2.895], [10.458, 2.83, 8.834], [1.597, 4.923, 7.544], [4.315, 9.202, 1.494], [9.601, 4.862, 6.089], [8.272, 5.599, 2.951], [6.543, 10.5, 7.097], [3.885, 10.825, 4.89], [7.229, 2.572, 1.015], [9.687, 0.344, 5.832], [0.212, 7.919, 1.947], [9.002, 8.126, 8.715], [1.356, 2.219, 5.446], [4.278, 2.21, 6.98], [10.968, 5.64, 10.561], [2.895, 7.655, 3.802], [6.755, 2.529, 4.452], [1.754, 0.747, 8.313], [7.558, 2.528, 7.702], [0.504, 8.036, 5.969], [5.075, 0.555, 9.95], [5.276, 5.574, 6.858], [3.321, 3.61, 9.781], [5.307, 5.406, 1.381], [9.679, 2.42, 3.226], [7.602, 5.084, 9.701], [2.774, 6.657, 0.109], [9.986, 10.851, 0.343], [1.151, 10.813, 2.824], [4.172, 1.736, 1.815], [3.444, 8.329, 6.935], [0.837, 5.136, 3.549], [7.859, 7.998, 0.789], [6.006, 7.821, 4.1]], "O": [[9.694, 6.944, 6.389], [7.727, 6.739, 4.798], [10.987, 1.438, 7.132], [10.891, 8.659, 8.048], [8.337, 3.197, 5.901], [7.7, 8.572, 7.17], [3.798, 4.208, 7.652], [5.437, 2.321, 0.048], [0.758, 4.213, 5.654], [8.738, 1.168, 1.438], [8.412, 1.041, 4.259], [6.112, 1.347, 2.674], [2.079, 9.016, 2.222], [4.064, 8.293, 10.573], [6.604, 9.462, 1.546], [6.848, 4.666, 7.863], [1.047, 5.971, 1.386], [10.325, 9.808, 2.149], [10.436, 4.735, 8.022], [9.214, 6.403, 9.881], [9.927, 9.317, 5.354], [1.51, 2.942, 8.629], [6.784, 7.223, 10.114], [2.261, 9.142, 5.278], [2.446, 9.614, 8.456], [4.803, 9.774, 6.427], [3.915, 7.028, 1.919], [3.532, 1.578, 9.03], [2.662, 2.938, 0.709], [9.365, 6.908, 1.707], [3.289, 2.974, 5.078], [9.831, 4.708, 3.973], [0.598, 1.025, 1.149], [5.942, 9.792, 9.149], [0.966, 7.981, 10.649], [6.612, 6.736, 2.343], [5.6, 4.363, 5.075], [8.3, 0.512, 7.325], [2.922, 0.822, 3.317], [0.719, 7.199, 3.946], [3.995, 0.007, 0.629], [0.087, 1.043, 4.282], [5.532, 1.229, 5.533], [5.913, 1.41, 8.157], [1.952, 6.847, 6.893], [10.814, 3.505, 10.946], [4.536, 9.219, 3.576], [2.866, 5.474, 3.928], [4.814, 7.227, 8.127], [7.199, 4.661, 0.646], [8.477, 2.962, 9.523], [4.678, 3.766, 2.594], [4.574, 7.005, 5.401], [7.845, 3.493, 2.885], [0.426, 10.788, 9.75], [4.322, 5.244, 10.619], [8.942, 9.274, 10.475], [1.824, 5.432, 9.647], [7.388, 9.351, 4.608], [0.583, 3.225, 2.664], [2.673, 0.882, 6.414]]}}, "run_times": ["melt and quench on the learned potential PET-MAD-S 1.6, 5 runs (100 atoms): 2,485 to 4,336 s each on 16 vCPUs (AMD EPYC, Intel Xeon).", "r²SCAN response to a field in our DFT code, 4 runs (100 atoms): 27 to 30 s each on one H100."]}